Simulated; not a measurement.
{"what": "Modifying a surface, as before an etch: OH replaced by F, on hydroxylated monoclinic ZrO₂(001), with 7.5 bridging OH per nm²", "coverage": "8 exchanges in the cell, which is 7.5 per nm², or 2 for each (1×1) cell of the unreconstructed face", "series": "The coverage changes, through 1, 2, 4, 6 and 8 in the cell.", "method": "Plane-wave PAW DFT in our DFT code, with a smooth cutoff centred on 570 eV, a Γ-centred 2×2 mesh, a dipole correction, and Gaussian smearing of 0.02 eV, extrapolated to zero. Slabs and gases were relaxed in r²SCAN+rVV10. RPBE, rev-vdW-DF2 and HSE06 are single points on the r²SCAN+rVV10 structures and lattice, and of those only rev-vdW-DF2 has dispersion. The cell keeps the untreated lattice, so a modified layer can be strained. Energies have no zero-point, thermal or spin–orbit terms, and none is a barrier. Each slab's energy had a search for lower electronic states, spin-polarised ones included (a lighter one in HSE06). Each gas is the lowest of a few shapes, in each functional's own lowest spin, which needn't be the measured ground state.", "starting_surface": "Zr₃₂H₁₆O₇₂, over 107.3 Å². The slab was cut from the bulk crystal, with 4 trilayers, of which the lowest is held. Water was split on it, at places that were sought with the learned potential PET-MAD and ranked in r²SCAN+rVV10. Its back has the same ending, which is held too.", "search": "Basin hopping with short anneals, on the learned potentials PET-MAD-XS and PET-MAD-S (1.6), which have no spin, tried 16,726 structures, with the added atoms on the surface, in its bonds and beneath it. The lowest structures on like materials, from other starting surfaces and with other added elements were also tried here, first on a learned potential. The surface's own atoms could move, but none was added or lost beyond the exchange, which fixes only the net composition. A structure didn't count if a molecule had come off (but for a hydride that hydrogen bonds hold), if two like added atoms had bonded, if one lay among the held atoms, or if it stood over 6 Å above the starting top. DFT calculated 16 of them and relaxed 8, with PET-MAD-S choosing the optimiser's steps. The lowest in this cell needn't be the real surface's form, nor one that it can reach.", "known_errors": "This surface's values haven't been checked against measurements. On elemental metals, r²SCAN+rVV10 overbound 14 measured adatoms by a mean 12% of their bonds (0.41 eV), and RPBE erred by 5%. Against nine measured enthalpies of reactions among main-group gases, the bare electronic energies were off by a mean 2% (0.16 eV) in r²SCAN+rVV10, 8% in RPBE, 5% in rev-vdW-DF2 and 2% in HSE06. Against four of tungsten's fluorides, which also lack spin–orbit coupling, r²SCAN+rVV10 overbound by a mean 7% (0.9 eV). Removal energies haven't been checked against measurements, and aren't etch rates. They can jump by several eV between coverages, with how well the hole heals. Of about 1,600 whose remaining atoms another calculation also reached, a fifth were over 10% lower with the rest in its lowest known form. RPBE's removal energies can be far below the others'. In one test each on Si, TiN and HfO₂, relaxing the slabs in RPBE at its own volume raised them by 1, 5 and 19% (up to 0.65 eV), which closed under a fifth of that difference. A second search, twice as hard and from another seed, ended over 0.05 eV a cell above or below the first in 3 of 78 plain overlayers, and in 33 of 76 rebuilt layers. Those 33 differed by a median 3% of the mean reaction energy (0.04 eV), and four by over 10%. On the same structures and one k-point, VASP differed from our DFT code by a mean 0.7% in both 173 reaction energies (0.01 eV) and 100 removal energies (0.03 eV).", "lowest_structure_in_r²SCAN+rVV10": "The added atoms lie on the surface, and break none of its back bonds.", "reaction_energies_eV (negative is downhill)": [{"reaction": "OH(surface) + HF(g) → F(surface) + H₂O(g)", "mean_from_the_starting_surface": {"r²SCAN+rVV10": -0.41, "RPBE": -0.52, "rev-vdW-DF2": -0.38, "HSE06": -0.44}, "methods_on_its_sign": "they agree", "mean_from_6_to_8_in_the_cell": {"r²SCAN+rVV10": -0.37, "RPBE": -0.47, "rev-vdW-DF2": -0.34, "HSE06": -0.4}}, {"reaction": "OH(surface) + 1/2 F₂(g) → F(surface) + 1/2 O₂(g) + 1/2 H₂(g)", "mean_from_the_starting_surface": {"r²SCAN+rVV10": -0.74, "RPBE": -0.86, "rev-vdW-DF2": -0.67, "HSE06": -0.73}, "methods_on_its_sign": "they agree"}], "taking_off_an_atom": {"about": "The energy to take one atom of the surface into the gas, alone or with ligands from within 5 Å. PET-MAD-S ranked up to 12 unlike atoms that have enough within that reach, mostly with only their own and the nearest others, and DFT relaxed what the easiest of those left behind. That had no further search, so each value is an upper bound on its reaction's energy in this cell. A lone atom was taken from a modified site. Bonds and moves are net changes, since a like atom can drop into the hole. Only these products were tried.", "from_this_surface": [{"leaves_as": "ZrF₄(g)", "its_unpaired_electrons_in_r²SCAN+rVV10": 0, "energy_eV": {"r²SCAN+rVV10": 6.36, "RPBE": 3.18, "rev-vdW-DF2": 5.38, "HSE06": 5.01}, "methods_on_the_sign": "they agree", "bonds_cut": {"Zr–O": 4, "Zr–F": 6}, "net_bonds_gained_by_the_rest": {"Zr–O": 1}, "its_ligands": "It had 2 of its 4 ligands, and took 2 from other atoms.", "atoms_tried": 4, "largest_move_of_the_rest_Å": 1.88}]}, "the_modified_layer": {"about": "All in r²SCAN+rVV10, as means over each group. For the surface's own atoms, two numbers are the values before and after the modification. Bonds are judged by distance. A back bond joins two of the starting surface's atoms, other than H and terminal groups, and counts as broken once it's 25% longer or another atom has gone into it. ICOHP (more negative for a stronger covalent bond, and not a bond energy) and the bond order ICOBI come from our DFT code's own, still provisional projection, and compare only between bonds of the same elements. Bader's charges are left out where their basins are in doubt. Löwdin's depend on the projection, and show only trends.", "added_atoms": [{"atoms": "8 F, bonded to 2 Zr", "height_over_those_Å": 1.06, "Bader_charge_e": -0.76, "Löwdin_charge_e": -0.47, "F–Zr": {"length_Å": 2.135, "range_Å": [2.08, 2.17], "ICOHP_eV": -3.63, "ICOBI": 0.39}}], "lowest_and_highest_added_atom_over_the_starting_top_Å": [-1.2, -0.54], "mean_distance_to_the_nearest_like_added_atom_Å": {"F": 2.51}, "the_surface's_atoms": [{"atoms": "8 Zr, bonded to 2 F of the added atoms", "rise_Å": 0.0, "Bader_charge_e": [2.66, 2.71], "change_of_Löwdin_charge_e": 0.07, "back_bonds_an_atom": {"before": 6.5, "kept": 4.5, "lost_in_the_exchange": 2.0}, "kept_back_bonds": {"to": "O", "length_Å": [2.15, 2.123], "ICOHP_eV": [-4.19, -4.57], "ICOBI": [0.552, 0.617]}}], "broken_back_bonds_in_the_cell": 0}, "levels_eV": {"about": "The edges are the highest filled and lowest empty levels on the mesh, from the vacuum over the top face. The whole slab's are often states of its untreated back, so the upper half's take only levels with a third or more of their weight above about the starting slab's middle, and can jump by 1 eV or more as a level crosses that share. They are a thin slab's, which may be surface states, and aren't the bulk's ionisation energy or electron affinity.", "edges": {"r²SCAN+rVV10": {"before": {"whole_slab": [-7.09, -2.69], "upper_half": [-7.09, -2.69]}, "after": {"whole_slab": [-8.0, -3.56], "upper_half": [-8.0, -3.56]}}, "HSE06": {"before": {"whole_slab": [-7.84, -2.32], "upper_half": [-7.84, -2.32]}, "after": {"whole_slab": [-8.76, -3.21], "upper_half": [-8.76, -3.21]}}}, "rise_of_the_vacuum_level_over_the_held_atoms'_potential": {"r²SCAN+rVV10": 0.88, "RPBE": 0.86, "rev-vdW-DF2": 0.87, "HSE06": 0.9}}, "other_structures": {"others_that_r²SCAN+rVV10_relaxed_to_within_0.01_to_0.2_eV_a_cell": 3, "some_with_other_sites_or_bonds (which needn't be the next lowest)": [{"r²SCAN+rVV10_energy_above_this_one_eV_a_cell": 0.81, "added_atoms": "7 F bonded to 2 Zr; 1 F bonded to 1 Zr. Broken bonds of the surface's own: 1."}]}, "structure": {"about": "Relaxed in r²SCAN+rVV10, in Cartesian Å, and without its 76 deepest atoms.", "cell": [[10.255, 0.0, 0.0], [0.0, 10.464, 0.0], [0.0, 0.0, 31.0]], "added": ["F 7.85 4.15 13.01", "F 2.73 9.38 13.01", "F 8.02 9.21 13.00", "F 2.89 3.97 13.00", "F 2.55 1.48 12.82", "F 7.68 6.71 12.82", "F 5.46 4.32 12.35", "F 0.33 9.55 12.35"], "others": ["O 7.70 1.50 12.80", "O 2.57 6.73 12.80", "O 5.51 9.57 12.25", "O 0.38 4.33 12.25", "Zr 8.89 0.29 11.87", "Zr 3.76 5.52 11.87", "Zr 3.91 0.17 11.85", "Zr 9.04 5.40 11.85", "Zr 6.82 2.83 11.63", "Zr 1.69 8.06 11.63", "Zr 1.60 2.95 11.58", "Zr 6.73 8.18 11.58", "O 5.10 1.76 11.30", "O 10.23 6.99 11.30", "O 0.03 1.64 11.24", "O 5.16 6.87 11.24", "O 8.37 3.94 10.53", "O 3.24 9.17 10.53", "O 3.18 4.00 10.50", "O 8.30 9.24 10.50", "O 2.81 1.25 10.25", "O 7.94 6.48 10.25", "O 7.87 1.31 10.24", "O 2.75 6.54 10.24", "O 6.00 3.59 9.71", "O 0.87 8.82 9.71", "O 0.88 3.54 9.64", "O 6.01 8.77 9.64"]}, "second_code": {"method": "r²SCAN+rVV10 single points on the same structures, in our DFT code and in VASP (600 eV), in eV. Both use one k-point, so they compare the codes and aren't converged values.", "OH(surface) + HF(g) → F(surface) + H₂O(g)": {"our DFT code": -0.41, "VASP": -0.41}, "taking off ZrF₄(g)": {"our DFT code": 6.35, "VASP": 6.34}}, "run_times": ["r²SCAN+rVV10 relaxation of the starting surface in our DFT code, with other functionals' single points (120 atoms): 1,897 s on 16 vCPUs (Intel Xeon).", "r²SCAN+rVV10 relaxations of a gas in our DFT code, with other functionals' single points, 6 runs (2 to 5 atoms): 29 to 1,851 s each on 8 vCPUs (AMD EPYC, Intel Xeon).", "relaxations with the treatment undone, on the learned potential PET-MAD-S (1.6): 319 s on 16 vCPUs (Intel Xeon).", "HSE06 single points in our DFT code, from r²SCAN+rVV10's states (120 atoms): 1,622 s on 32 vCPUs (AMD EPYC 9755).", "basin hopping on the learned potentials PET-MAD-XS and PET-MAD-S (1.6), 2 runs (112 atoms): 2,076 to 2,397 s each on 16 vCPUs (AMD EPYC).", "r²SCAN+rVV10 relaxations of a coverage's candidates in our DFT code, with other functionals' single points (112 atoms): 4,060 s on 16 vCPUs (Intel Xeon).", "relaxations with a learned potential, and not DFT, 3 runs (112 atoms): 1 to 4 s each on one shared H100.", "r²SCAN+rVV10 relaxations of the surfaces that products leave behind, in our DFT code, with other functionals' single points (107 atoms): 662 s on 16 vCPUs (AMD EPYC).", "HSE06 single points in our DFT code, from r²SCAN+rVV10's states (112 atoms): 69 s on one H100.", "single point with r²SCAN+rVV10 in our DFT code, 3 runs (107 to 120 atoms): 77 to 216 s each on 16 vCPUs (AMD EPYC, Intel Xeon)."]}